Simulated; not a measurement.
{"formula": "Cd2ZnO3", "space_group": "Imm2", "property": "point defect", "of": {"defect": "Zn on Cd's site"}, "method": {"name": "r²SCAN supercell at one k-point, searched from several starting structures in PBEsol, relaxed in VASP, given its energies by single points in our DFT code, corrected for its size, and set against HSE06's band edges", "program": "VASP 6.6.1 for the supercells' structures, with our DFT code for their energies, our DFT code for the band edges and the permittivity, and pydefect 0.10.1 for the correction", "known_error": "This sort of defect wasn't checked systematically, but donors' levels deeper than 0.1 eV were 0.4 eV from measured ones on average, and anion vacancies' 0.6 eV; formation energies were 0.5 eV off for Schottky and Frenkel pairs, nearly all in halides, and a like calculation of neutral oxygen vacancies was 0.8 eV off. All those tests but the oxygen vacancies' had VASP's energies for the supercells, and not our DFT code's. The cells weren't relaxed again in our DFT code, which would usually change the energies only slightly."}, "notes": ["Charges from +2 to −2 were calculated, in a supercell of 54 atoms whose images lie 10.3 Å apart. There, at one mean-value k-point, away from Γ, VASP relaxed 17 defect structures with PBEsol, and then, with r²SCAN, the best at each charge that the defect held. A relaxation stops, often at its first step in the second functional, once it is predicted to gain under 4 meV more in the first or 8 meV in the second, and that gain is counted. One that runs out of steps may have up to 50 meV left. The size correction (after Kumagai and Oba) uses a static permittivity of 11.1 to 11.8 by axis, from our DFT code's perturbation theory with r²SCAN. That functional gives this crystal a direct gap of only 0.23 eV, so the permittivity is a rough one, from a coarse k-mesh that avoids the points of high symmetry.", "An electron that might trap itself beside it wasn't sought. Only the nearest neighbours are listed, so longer bonds may be left out.", "The remaining notes are on the crystal's structure and ground state.", "The gap of an oxide of Zn, Cd, In or tetravalent Sn in r²SCAN is often half the real one."], "caution": "Some of these results are doubtful; see the notes after them.", "structure": {"cell": {"a": 3.42, "b": 10.414, "c": 4.924}, "sites": [["Cd", "4d", 0, 0.3369, 0], ["Zn", "2a", 0, 0, 0.0044], ["O", "2b", 0, 0.5, 0.7157], ["O", "4d", 0, 0.1548, 0.7773]], "relaxed_in": "r²SCAN", "starting_structure": "a calculated one from the Alexandria database"}, "values": {"host_band_gap_eV": 1.26, "stable_charges": null, "transition_levels": null, "formation_energy_with_fermi_level_at_valence_band_top_eV": {"+2": null, "0": 0.0}, "formation_energy_with_fermi_level_in_mid_gap_eV": 0.0, "growth_for_these_energies": {"favours_the_defect": "most", "chemical_potentials_from_elements_at_0_K_eV": {"Zn": -0.76, "Cd": 0.0}, "in_equilibrium_with": ["the phases into which the crystal would decompose, in its place", "solid CdO from the Materials Project", "solid ZnO from the Materials Project"]}}, "ground_state": {"method": "r²SCAN", "program": "our DFT code", "energy_above_hull_meV_per_atom": 77, "magnetic_order": "none"}, "notes_on_the_results": {"notes": ["Aligned by the mean electrostatic potential, HSE06's valence-band top lies 0.74 eV below r²SCAN's, and its conduction-band bottom 0.31 eV above r²SCAN's, whose gap is 0.22 eV with the supercell's settings. Unless it is said below, a deep level stays put while those edges move, so its depth changes by that edge's shift.", "The formation energies and levels are from single points in our DFT code with r²SCAN, at the same k-point, on the structures that VASP relaxed: the perfect cell's and the defect's at charges of +2 and 0. The elements' energies are our DFT code's too, as the chemical potentials are. The structures, the spins and the orbitals that decide which states count are VASP's. So are r²SCAN's own gap and band edges above.", "It isn't known whether the defect can turn positive.", "At a charge of 0, it has 4 O at 2.00 to 2.03 Å, where Cd had 4 O at 2.19 Å.", "These energies put the crystal 77 meV per atom above its competing phases of other formulas, so it is taken as level with them, which narrows the chemical potentials' range or fixes them.", "O₂ is taken as no richer than at 1000 K and 1 bar, and all else is at 0 K. No growth is in equilibrium with so unstable a crystal. Its own atoms' chemical potentials are on average 0.08 eV higher than those that are used, and one element's may be many times that, which would shift the formation energies, but not the levels.", "With two or more holes, this defect may have a lower structure than the search found, since the atoms around it can then bond or move in more ways than were tried. So the values that this is likeliest to change aren't given, and the others are for the structures that were found."]}, "run_times": {"this_property": ["Our DFT code, r²SCAN single point (6 atoms, 120 k-points): 5 s on 4 vCPUs (Intel Xeon 6975P-C).", "Our DFT code, HSE06 single point (6 atoms, 243 k-points): 35 s on 16 vCPUs (AMD EPYC).", "Our DFT code, r²SCAN single point with band energies (6 atoms, 243 k-points, bands at 4 k-points): 11 s on 4 vCPUs (Intel Xeon 6975P-C).", "Our DFT code, r²SCAN DFPT permittivity and Born charges with their ground state (6 atoms, 135 k-points): 6.2 min on 4 vCPUs (AMD EPYC 7R32).", "Our DFT code, r²SCAN DFPT Γ-point phonons with their ground state (6 atoms, 135 k-points): 12 min on 4 vCPUs (Intel Xeon 6975P-C).", "pydefect, finite-size charge corrections, 15 runs: 2 to 3 s each on 4 vCPUs (AMD EPYC), summing to 33 s.", "Our DFT code, r²SCAN single point, 3 runs (54 atoms, 1 k-point): from 21 s to 40 s (charged cell) on 4 vCPUs (Intel Xeon), summing to 1.7 min.", "Its runs, timed or not, include those on the perfect crystal, and any on an element, but not those behind its hull of competing phases."]}}